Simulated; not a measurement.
{"formula": "NbIr2Zn", "space_group": "I4/mmm", "property": "optical response and colour of a metal", "method": {"name": "r²SCAN", "program": "dft", "known_error": "In our tests on 21 metals, its reflectance near 633 nm missed the measured one by 4 percentage points in the median, but by 19 to 28 in copper, TiN and AuAl₂, and in an earlier test by 38 in VN."}, "notes": ["The spectrum is that of independent particles, without local fields or spin–orbit coupling. The free electrons' damping isn't calculated, but taken as 0.1 eV. The transitions between bands are smeared by 0.1 eV, and their lifetimes, which would smooth peaks and dips, are left out.", "A reflectance is a flat surface's at normal incidence, and the colour is that of its mirror reflection in daylight. They and ε are means over polarisations. The film is free-standing and has that mean ε, and the sunlight is AM1.5G. The sphere is far smaller than the wavelength, and a value for a range is a mean over photon energy. The dip is the lowest clear local minimum from 390 to 750 nm, and its place is only rough.", "The lowest plasmon is taken as the first energy at which ε₁ rises through zero with an ε₂ under 2, or under 5 if that zero is sharp. The strongest peak of energy loss can lie far higher. Over 8 eV ε₁ often grazes zero, so the plasmon can be many eV wide, and another zero could have counted. Its energy hasn't been tested against measurement."], "values": {"unscreened_plasma_energy_of_free_electrons_eV": 5.48, "least_unscreened_plasma_energy_over_polarisations_eV": 3.35, "polarisation_of_plasmon_and_onset": "along c", "lowest_plasmon_eV": 14.2, "interband_onset_eV": null, "reflectance_percent": {"450 nm": 53, "550 nm": 53, "633 nm": 54, "650 nm": 54}, "permittivity_at_633_nm": {"ε1": 15, "ε2": 27}, "dip_in_reflectance": {"wavelength_nm": 500, "reflectance_percent": 52}, "interband_ε2": {"0.5 eV": 12, "0.75 eV": 9.3, "1 eV": 12, "1.25 eV": 12, "1.5 eV": 18, "2 eV": 26, "3 eV": 30, "5 eV": 13}, "colour_CIELAB": {"L*": 78, "a*": 2, "b*": 0, "C*": 2}, "sunlight_absorbed_by_an_opaque_piece_percent": 43, "daylight_through_a_10_nm_film_percent": 16, "width_of_hyperbolic_range_eV": 0.72, "absorption_of_a_small_sphere_in_water_um2_per_um3": {"400 to 700 nm": 7.9, "700 to 1350 nm": 3.4}, "mean_interband_ε2_from_800_to_2500_nm": 12}, "structure": {"cell": {"a": 4.071, "c": 7.169}, "sites": [["Nb", "2a", 0, 0, 0], ["Ir", "4d", 0, 0.5, 0.25], ["Zn", "2b", 0, 0, 0.5]], "relaxed_in": "r²SCAN", "starting_structure": "a calculated one from the Alexandria database"}, "ground_state": {"method": "r²SCAN", "program": "dft", "energy_above_hull_meV_per_atom": 0, "magnetic_order": "none"}, "notes_on_the_results": {"notes": ["The free electrons' plasma energy is 5.48 eV (3.3 across c and 8.2 along c). The plasmon is given for light polarised along c, where the crystal conducts best. That polarisation's ε₁ first rises through zero at 1.71 eV, but with an ε₂ of 14 that is too damped to count as a plasmon. The lowest zero that is sharp, or has little loss, is the plasmon at 14.20 eV.", "Up to 8 eV, the mean ε₂ of the transitions between bands has a local peak of 33 at 3.1 eV. For light polarised along c, the ε₂ of the transitions between bands is already over 1 at 0.3 eV, the lowest energy that is looked at, so no onset is given. A clear window, in which it stays under 1 just above the plasmon, is looked for only where the plasmon lies under 5 eV.", "At 633 nm, depending on the polarisation, it reflects 56% across c and 51% along c, a contrast of 6 points by the unrounded values.", "The absorption of a small sphere of it in water has no strong, clear peak between 0.5 and 5 eV, but rises to 39 μm² per μm³ by 5 eV. The sphere's plasmon needs ε₁ near −3.5 and a small ε₂.", "From 0.72 eV to 1.44 eV the crystal is hyperbolic: ε₁ is negative for one polarisation and positive for another, and in both larger in size than ε₂. The loss matters least at 1.16 eV, where ε is 29 + 12i across c and −33 + 14i along c. Its lower end is set by the positive ε₁, and just beyond it ε is 9.8 + 10i across c. Its upper end is set by the negative ε₁, and just beyond it ε is −10 + 11i along c."]}, "run_times": {"this_property": ["r²SCAN single point with independent-particle optics (4 atoms, 972 k-points, 486-point k-mesh for the optics, 64 bands, k·p interpolation between the k-points): 39 s on 4 vCPUs (AMD EPYC)."]}}